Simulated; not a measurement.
{"material": "amorphous Si₅₁Al₄₉ oxynitride with 29% N", "family": "silicate glasses and oxynitrides", "design": {"base": "Si", "second": "Al", "second_percent": 49, "third": null, "third_percent": 0, "fourth": null, "fourth_percent": 0, "nitrogen": 29}, "nominal_atomic_percent": {"Al": 19.35, "N": 17.55, "O": 42.97, "Si": 20.14}, "method": "One cell of this glass, which learned potentials quenched from the melt and DFT then relaxed. One cell's values scatter about the glass's. Springs kept the hot anions from pairing. So fast a quench leaves more disorder than a real glass has, and the composition may really crystallise or unmix. VASP then calculated the cells in r²SCAN+rVV10 at one k-point, without spin. A cell counts as relaxed if no force is over 0.15 eV/Å. A learned potential proposes how the ions follow a strain or a field, and directions in which it slides are pinned. That can leave one cell's modulus a fifth too high. The moduli are Voigt's averages, an upper bound. Neighbours are counted within 1.32 times the cation's usual distance to its three nearest anions, and their means are over the cations. The mean bond length averages each kind of bond's median. The formation energy is from the elements' crystals and molecules, whose runs had their own cutoff and k-meshes, with no correction. The electrons' responses are plain r²SCAN's. The spectrum is of independent electrons on a finer mesh, with the empty bands raised by HSE06's shift. Tauc's line is fitted where α is 30,000 to 200,000 per cm, and no gap is given where it ends well below the cells' lowest transitions. The index is at 633 nm, from ε∞ in a finite field, with that spectrum's dispersion.", "check_against_measurements": {"summary": "Against measurements on dense films and bulk glasses of oxides and oxynitrides, this method's mean error, and its root-mean-square error in a change, were: density 1% low and 5% (45 cases); Young's modulus 18% low and 21% (29 cases); index 1% high and 3% (34 cases); dielectric constant κ 3% low and 37% (76 cases); Tauc gap 13% low and 23% (31 cases, and 1 with no value). Over amorphous materials of all sorts, they were 1% high and 2% for 50 bond lengths, and 1% high and 13% for 53 coordination numbers. No formation energy or thermal conductivity was compared.", "properties": {"density": {"bar": "met", "least_change_taken_as_resolved": "12%"}, "Young's modulus": {"bar": "missed, with an error in a change of 21% (23% among films), against a bar of 11% and 64% for predicting no change", "least_change_taken_as_resolved": "26%"}, "refractive index": {"bar": "missed, with an error in a change of 4.1% among films, against a bar of 3.5% and 19% for predicting no change", "least_change_taken_as_resolved": "7%"}, "dielectric constant κ": {"bar": "missed, with an error in a change of 37% (45% among films), against a bar of 15% and 90% for predicting no change", "least_change_taken_as_resolved": "45%"}, "Tauc gap": {"bar": "missed, with an error in a change of 23%, against a bar of 9% and 39% for predicting no change", "least_change_taken_as_resolved": "26%"}, "mean bond length": {"bar": "missed, with an error in a change of 2.7% among films, against a bar of 2% and 22% for predicting no change", "least_change_taken_as_resolved": "4%"}, "mean coordination number": {"bar": "missed, with an error in a change of 13% (15% among films), against a bar of 10% and 69% for predicting no change", "least_change_taken_as_resolved": "17%"}}}, "atoms_in_the_cell": {"Al": 19, "N": 17, "O": 43, "Si": 20}, "density_g_per_cm3": 2.898, "youngs_modulus_gpa": 148.67, "mean_coordination": 4.231, "mean_bond_length_angstrom": 1.751, "formation_energy_ev_per_atom": -2.46, "static_dielectric_constant": 7.523, "refractive_index": 1.731, "tauc_gap_ev": 5.522, "bulk_modulus_gpa": 107.662, "shear_modulus_gpa": 58.538, "electronic_dielectric_constant": 2.943, "hse06_gap_between_levels_at_gamma_ev": 4.884, "failures": [], "structure_from_the_learned_potential": {"cubic_cell_side_angstrom": 10.471, "positions_angstrom": {"Al": [[3.519, 7.375, 7.508], [2.585, 0.813, 3.729], [1.284, 5.107, 6.902], [1.098, 7.726, 2.443], [2.655, 3.468, 9.69], [6.148, 5.842, 6.299], [5.799, 9.69, 9.723], [9.089, 5.601, 7.633], [6.797, 1.109, 1.649], [0.935, 4.422, 1.53], [5.066, 5.621, 3.326], [9.872, 0.084, 2.548], [1.911, 6.099, 9.791], [6.973, 3.307, 6.573], [1.431, 0.9, 10.325], [8.198, 4.809, 4.491], [8.715, 0.958, 7.565], [3.648, 8.827, 2.747], [9.175, 0.063, 0.09]], "N": [[8.28, 6.618, 8.975], [2.572, 8.052, 1.418], [6.52, 5.819, 4.478], [4.129, 9.916, 10.309], [9.049, 1.549, 9.337], [8.619, 3.047, 5.25], [9.096, 6.646, 4.146], [1.212, 3.687, 5.635], [10.401, 6.343, 6.619], [9.891, 3.807, 7.793], [1.341, 7.245, 4.25], [10.033, 3.695, 0.424], [6.287, 8.638, 8.349], [4.095, 7.523, 4.249], [8.556, 4.628, 2.627], [10.206, 1.223, 6.506], [3.462, 2.338, 4.166]], "O": [[0.357, 6.802, 9.913], [2.259, 4.759, 0.458], [3.186, 5.082, 4.128], [0.405, 6.042, 2.093], [5.111, 1.467, 1.614], [6.611, 0.769, 10.008], [9.259, 2.148, 2.722], [3.498, 9.912, 4.288], [10.323, 8.892, 2.518], [4.336, 3.653, 9.42], [5.42, 6.559, 1.909], [2.981, 7.478, 9.241], [5.245, 9.259, 2.186], [2.655, 6.205, 6.39], [3.213, 8.852, 6.659], [0.122, 0.695, 0.983], [5.048, 6.968, 6.867], [8.905, 0.332, 4.284], [8.203, 0.022, 1.589], [9.231, 8.988, 9.853], [2.888, 1.868, 0.249], [10.245, 8.952, 5.594], [7.458, 7.768, 5.929], [1.61, 9.75, 9.772], [6.946, 3.755, 9.429], [6.552, 8.213, 0.248], [5.831, 2.898, 5.353], [5.631, 9.547, 5.76], [6.762, 1.71, 3.428], [1.382, 3.498, 2.904], [7.806, 5.058, 6.488], [5.645, 6.053, 9.404], [0.861, 0.513, 4.068], [1.182, 2.342, 9.226], [2.849, 0.192, 2.087], [7.596, 2.533, 0.859], [7.238, 8.139, 3.072], [7.247, 2.022, 7.747], [7.989, 10.063, 6.902], [5.283, 3.932, 2.928], [5.657, 4.417, 7.318], [2.032, 4.863, 8.507], [8.751, 6.983, 1.124]], "Si": [[7.479, 7.255, 4.38], [6.792, 9.028, 6.783], [10.279, 0.054, 5.27], [3.881, 0.747, 0.933], [2.768, 6.588, 4.773], [10.132, 2.974, 9.308], [2.281, 3.611, 4.241], [9.35, 7.395, 10.087], [2.792, 8.809, 10.358], [5.163, 2.704, 3.922], [8.841, 3.334, 1.584], [10.429, 7.325, 5.246], [8.304, 1.864, 4.042], [9.26, 6.153, 2.413], [4.186, 8.9, 5.381], [10.241, 2.934, 6.236], [6.736, 7.266, 9.266], [6.142, 7.974, 1.862], [7.377, 2.178, 9.525], [5.578, 4.492, 8.955]]}}, "structure_relaxed_by_dft": {"cubic_cell_side_angstrom": 10.465, "positions_angstrom": {"Al": [[3.518, 7.371, 7.504], [2.576, 0.821, 3.727], [1.295, 5.11, 6.899], [1.085, 7.717, 2.436], [2.66, 3.466, 9.688], [6.132, 5.818, 6.288], [5.794, 9.685, 9.718], [9.082, 5.598, 7.619], [6.788, 1.094, 1.648], [0.937, 4.42, 1.531], [5.058, 5.609, 3.317], [9.869, 0.089, 2.554], [1.919, 6.096, 9.787], [6.968, 3.302, 6.572], [1.425, 0.904, 10.312], [8.19, 4.801, 4.496], [8.721, 0.95, 7.567], [3.633, 8.851, 2.739], [9.169, 0.049, 0.098]], "N": [[8.271, 6.61, 8.963], [2.566, 8.037, 1.412], [6.513, 5.813, 4.469], [4.121, 9.916, 10.304], [9.048, 1.545, 9.341], [8.627, 3.041, 5.249], [9.09, 6.63, 4.15], [1.218, 3.693, 5.633], [10.402, 6.337, 6.618], [9.885, 3.803, 7.787], [1.338, 7.236, 4.242], [10.028, 3.694, 0.427], [6.288, 8.639, 8.343], [4.095, 7.536, 4.245], [8.545, 4.618, 2.631], [10.215, 1.22, 6.512], [3.469, 2.344, 4.154]], "O": [[0.359, 6.787, 9.903], [2.26, 4.757, 0.46], [3.202, 5.088, 4.114], [0.397, 6.032, 2.094], [5.106, 1.471, 1.632], [6.596, 0.773, 10.01], [9.256, 2.136, 2.723], [3.477, 9.914, 4.293], [10.309, 8.886, 2.514], [4.346, 3.632, 9.432], [5.41, 6.558, 1.906], [2.976, 7.475, 9.233], [5.244, 9.265, 2.195], [2.658, 6.211, 6.378], [3.222, 8.855, 6.67], [0.122, 0.689, 0.985], [5.056, 6.953, 6.882], [8.897, 0.326, 4.286], [8.197, 0.018, 1.591], [9.224, 8.976, 9.844], [2.879, 1.872, 0.261], [10.236, 8.944, 5.584], [7.447, 7.768, 5.922], [1.608, 9.752, 9.746], [6.958, 3.757, 9.436], [6.542, 8.215, 0.248], [5.844, 2.95, 5.323], [5.626, 9.557, 5.751], [6.76, 1.706, 3.429], [1.377, 3.5, 2.911], [7.799, 5.044, 6.475], [5.638, 6.049, 9.414], [0.848, 0.524, 4.059], [1.182, 2.345, 9.218], [2.856, 0.18, 2.093], [7.594, 2.519, 0.863], [7.237, 8.129, 3.069], [7.251, 2.022, 7.746], [7.981, 10.072, 6.882], [5.284, 3.931, 2.894], [5.66, 4.404, 7.328], [2.044, 4.859, 8.502], [8.738, 6.962, 1.112]], "Si": [[7.473, 7.245, 4.378], [6.786, 9.03, 6.775], [10.271, 0.052, 5.275], [3.88, 0.751, 0.936], [2.772, 6.595, 4.761], [10.124, 2.978, 9.306], [2.29, 3.614, 4.242], [9.344, 7.381, 10.071], [2.782, 8.808, 10.35], [5.166, 2.704, 3.896], [8.835, 3.329, 1.586], [10.425, 7.316, 5.246], [8.302, 1.86, 4.046], [9.245, 6.144, 2.412], [4.18, 8.908, 5.376], [10.244, 2.931, 6.237], [6.729, 7.262, 9.257], [6.136, 7.974, 1.861], [7.375, 2.174, 9.526], [5.58, 4.485, 8.966]]}}, "run_times": ["melt and quench on the learned potential PET-MAD-S 1.6 (with VASP's single points, to correct its pressure), 6 runs (99 to 101 atoms): 4,730 to 7,321 s each on 4 vCPUs (AMD EPYC).", "r²SCAN+rVV10 relaxation in VASP, 6 runs (99 to 101 atoms): 180 to 434 s each on 16 vCPUs (AMD EPYC, Intel Xeon).", "r²SCAN response to a field in VASP, 4 runs (99 to 101 atoms): 401 to 999 s each on 16 vCPUs (AMD EPYC, Intel Xeon).", "r²SCAN+rVV10 force constants in VASP, 4 runs (99 to 101 atoms): 348 to 660 s each on 16 vCPUs (AMD EPYC, Intel Xeon).", "r²SCAN+rVV10 elastic constants in VASP, 6 runs (99 to 101 atoms): 532 to 988 s each on 16 vCPUs (AMD EPYC, Intel Xeon).", "HSE06 levels in VASP, 4 runs (99 to 101 atoms): 73 to 127 s each on 16 vCPUs (AMD EPYC, Intel Xeon).", "r²SCAN optical spectrum in VASP, 4 runs (99 to 101 atoms): 470 to 694 s each on 16 vCPUs (AMD EPYC)."]}